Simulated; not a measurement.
{"material": "amorphous Si₇₈B₁₂Al₁₀ oxide", "nominal_atomic_percent": {"Al": 3.46, "B": 4.15, "O": 65.4, "Si": 26.99}, "how_its_cells_were_made": "The learned potential PET-MAD-S 1.6 cooled 6 melts of about 101 atoms (starting temperature 4400 to 4500 K) at 120 K/ps, with its pressure corrected to DFT's, to 45% of their starting temperature, and then to 300 K in a few ps. VASP, in r²SCAN+rVV10 without spin, then relaxed each glass's atoms and volume at 0 K. Springs kept the hot anions from pairing. So fast a quench leaves more disorder than a real glass has, and the composition may really crystallise or unmix.", "cell": "Number 4 of 6. One cell's values scatter about the glass's.", "atoms_in_the_cell": {"Al": 3, "B": 3, "O": 65, "Si": 28}, "structure": {"method": "A learned potential's quench, last relaxed in r²SCAN+rVV10 by our DFT code.", "cubic_cell_side_angstrom": 11.087, "positions_angstrom": {"Al": [[1.9, 7.26, 6.21], [8.46, 4.94, 7.87], [8.12, 10.43, 6.36]], "B": [[9.0, 10.55, 10.41], [4.92, 2.54, 2.47], [8.6, 6.71, 5.97]], "O": [[2.13, 3.89, 7.62], [1.83, 7.58, 7.88], [8.58, 1.98, 3.2], [2.62, 8.62, 5.45], [1.02, 2.53, 2.79], [4.36, 10.38, 1.03], [9.22, 5.81, 5.18], [9.0, 9.47, 0.16], [4.02, 9.54, 3.38], [0.75, 0.86, 0.77], [5.27, 3.86, 10.65], [6.51, 9.81, 6.42], [7.83, 10.99, 9.81], [4.05, 1.58, 10.12], [6.26, 2.76, 2.21], [1.69, 9.15, 10.03], [3.05, 5.75, 5.88], [10.7, 0.42, 3.19], [9.03, 6.67, 7.34], [1.09, 10.17, 7.73], [5.72, 7.56, 7.64], [3.47, 0.3, 7.97], [5.67, 6.36, 10.03], [10.9, 4.81, 3.51], [2.25, 0.16, 2.65], [8.4, 0.99, 7.39], [3.99, 2.52, 1.47], [10.14, 0.12, 10.05], [2.66, 3.84, 10.6], [10.65, 2.52, 7.79], [5.14, 10.25, 9.67], [9.52, 4.74, 9.19], [8.44, 6.92, 1.0], [1.58, 1.56, 6.68], [3.86, 5.59, 0.93], [6.34, 5.56, 1.32], [8.12, 2.53, 9.55], [6.78, 3.2, 4.73], [4.19, 5.4, 8.17], [4.48, 2.42, 3.77], [10.53, 2.69, 10.61], [4.42, 3.48, 6.26], [6.78, 5.19, 7.95], [10.65, 8.2, 8.91], [7.56, 7.47, 5.64], [4.94, 4.96, 4.22], [2.24, 8.85, 1.46], [1.33, 1.18, 9.31], [8.54, 3.61, 6.77], [6.02, 1.25, 8.44], [8.57, 4.26, 0.43], [1.87, 6.65, 10.83], [2.42, 4.48, 3.71], [0.27, 4.06, 5.9], [8.62, 10.82, 4.76], [4.01, 8.18, 10.79], [8.14, 7.76, 9.54], [9.96, 1.78, 5.4], [3.34, 7.0, 3.56], [1.25, 4.82, 1.41], [8.94, 9.3, 7.38], [8.09, 4.63, 2.85], [0.54, 6.64, 5.4], [6.49, 8.74, 0.35], [5.15, 7.95, 5.1]], "Si": [[6.22, 8.25, 6.25], [10.79, 5.34, 5.04], [5.18, 3.46, 4.82], [5.06, 9.39, 11.02], [5.28, 5.37, 0.16], [7.57, 1.19, 8.87], [3.99, 2.92, 10.97], [9.23, 3.56, 10.23], [0.9, 0.98, 2.37], [7.99, 8.18, 0.03], [3.77, 8.36, 4.4], [2.37, 5.23, 0.34], [9.37, 2.29, 6.8], [0.16, 1.24, 10.42], [3.47, 4.57, 7.03], [5.63, 6.15, 8.43], [1.05, 8.77, 8.59], [9.45, 0.93, 4.1], [7.94, 5.39, 1.4], [9.18, 8.06, 8.32], [1.1, 4.12, 2.84], [4.66, 0.56, 9.03], [3.17, 10.04, 2.1], [1.86, 0.5, 7.91], [3.46, 5.57, 4.22], [7.48, 3.16, 3.24], [2.42, 8.16, 11.08], [0.9, 3.02, 6.98]]}}, "density": {"method": "The volume that VASP's r²SCAN+rVV10 gave after the learned potential's quench.", "known_error": "It was 4% from the measured density (root mean square) in 45 oxide glasses and dense films.", "g_per_cm3": 2.36}, "thermal_conductivity": {"method": "Calculated by the harmonic theory of Allen and Feldman, in r²SCAN+rVV10 without spin, by our plane-wave PAW DFT code. That relaxed the cell's atoms again at its volume, to 0.003 eV/Å, and found its force constants by perturbation theory, at 500 eV and Γ. They were interpolated to 4×4×4 wavevectors, with the long-ranged forces of the Born charges. A mode's diffusivity sums its couplings to the others by the heat flux, and we gave that sum's delta function a Gaussian's standard deviation of 1.6 meV, which is four spacings of the lower half of the modes. The modes have Bose–Einstein statistics, and the structure is frozen at every temperature. Anharmonicity, the long free paths of sound waves, any electrons' heat and a film's interfaces are left out.", "known_error": "It usually reads low, and it failed its check on films. For about 55 bulk oxide glasses at room temperature, it gave a median 0.8 of the measured value, and 0.65 to 1.1 for eight in ten. About a quarter of those were measured as diffusivities, which we multiplied by our own heat capacities. For 19 oxide and nitride films the median was 0.8 too, but that range was 0.5 to 1.6, and it predicted the changes between one laboratory's films no better than assuming none. In–Zn and In–Ga–Zn oxides read 0.45 to 0.75, and no oxide of Hf or Zr could be checked. Other temperatures are nearly unchecked, and the cold values can be much lower still, as Si₃N₄'s was at 100 K.", "at_300_k_w_per_m_k": 0.905, "along_x_y_and_z_at_300_k_w_per_m_k": [0.962, 0.942, 0.81], "by_temperature_w_per_m_k": {"100 K": 0.433, "150 K": 0.612, "200 K": 0.739, "250 K": 0.833, "300 K": 0.905, "400 K": 1.0, "500 K": 1.07, "600 K": 1.11}}, "dielectric_response": {"method": "Perturbation theory in r²SCAN+rVV10 by our DFT code, on a shifted 2×2×2 mesh, with the ions' part from the harmonic modes at Γ. One soft mode can dominate that part in a cell.", "known_error": "These weren't themselves checked against measurements. In 356 oxide cells both constants were a median 2% above those of a method in VASP, whose static constant erred by about 25% against measured oxides. That one was 1.6 to 1.8 times too high for five of nine films with much La or Zr, and only 0.4 to 0.6 of the four highest measured constants, those of Nb₂O₅, SrTa₂O₆, LaLuO₃ and a bismuth borate.", "electronic_dielectric_constant": 2.25, "static_dielectric_constant": 4.08, "mean_born_charges_e": {"Al": 2.6, "B": 2.14, "O": -1.6, "Si": 3.21}}, "run_times": ["r²SCAN+rVV10 relaxation, perturbation theory with a field and Allen–Feldman sums in our DFT code (99 atoms): 477 s on 16 vCPUs (AMD EPYC)."]}